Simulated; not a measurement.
{"formula": "ZrCrCo4", "space_group": "F-43m", "property": "plasma frequency and Fermi velocity", "method": {"name": "r²SCAN", "program": "The DFT code and BoltzTraP2 26.3.1", "known_error": "In our tests on 28 metals, its plasma frequencies missed the measured ones by 13% in the median and were mostly too high, most of all in the magnets Fe and FeSn, at 1.7 and 2.6 times the measured."}, "notes": ["BoltzTraP2 interpolated the bands from 104 irreducible k-points. The sums over the Fermi surface are at 300 K, without spin–orbit coupling. The plasma frequency is Drude's, unscreened. All electrons are taken to have one mean free path λ, which isn't calculated. Correlations that make electrons heavier are left out.", "These are the figures of the magnetic order that is given, and can change much with that order.", "The remaining notes are on the crystal's structure and ground state.", "r²SCAN puts the magnetic metals Cr, Fe and Co too low in energy beside many of their compounds, so one that has been made can seem unstable, most of all where that element is among its competing phases.", "r²SCAN can give a metal moments that are too large, or that the real one lacks, and can choose the wrong order."], "values": {"plasma_frequency_eV": 3.58, "rms_fermi_velocity_1e5_m_per_s": 2.32, "resistivity_times_mean_free_path_1e-16_ohm_m2": 9.52, "spin_polarisation_of_current_percent": -12}, "structure": {"cell": {"a": 6.811}, "sites": [["Zr", "4a", 0, 0, 0], ["Cr", "4c", 0.25, 0.25, 0.25], ["Co", "16e", 0.6248, 0.6248, 0.6248]], "relaxed_in": "r²SCAN", "starting_structure": "a calculated one from the Alexandria database"}, "ground_state": {"method": "r²SCAN", "program": "dft", "energy_above_hull_meV_per_atom": 51, "magnetic_order": "ferromagnetic"}, "notes_on_the_results": {"notes": ["The mean plasma frequency is 2.38 eV for the majority spin and 2.68 eV for the minority spin, which add in squares. In these sums the two spins have 0.25 and 0.96 states per eV and atom, with root-mean-square velocities of 3.40 and 1.94 × 10⁵ m/s. With one relaxation time, the current's spin polarisation is 12%, in favour of the minority spin."]}, "run_times": {"this_property": ["r²SCAN single point with band energies, 2 runs (6 atoms, 10×10×10 k-mesh, spin-polarised): 24 s (bands at 45 k-points) and 33 s (bands at 104 k-points) on 4 vCPUs (Intel Xeon).", "r²SCAN single point with band energies (6 atoms, 10×10×10 k-mesh, bands at 320 k-points, spin-polarised): 28 s on 16 vCPUs (Intel Xeon).", "BoltzTraP2, band interpolation and Boltzmann transport, 2 runs (6 atoms): 6 s (10 bands, 45 irreducible k-points) and 7 s (11 bands, 104 irreducible k-points) on 4 vCPUs (Intel Xeon).", "Together these used 12 vCPU-minutes."]}}